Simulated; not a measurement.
{"material": "amorphous Si₈₉Ge₁₁ oxide", "nominal_atomic_percent": {"Ge": 3.67, "O": 66.67, "Si": 29.67}, "how_its_cells_were_made": "The learned potential PET-MAD-S 1.6 cooled 6 melts of about 100 atoms (starting temperature 4400 to 4500 K) at 97 to 99 K/ps, with its pressure corrected to DFT's, to 45% of their starting temperature, and then to 300 K in a few ps. VASP, in r²SCAN+rVV10 without spin, then relaxed each glass's atoms and volume at 0 K. Springs kept the hot anions from pairing. So fast a quench leaves more disorder than a real glass has, and the composition may really crystallise or unmix.", "cell": "Number 6 of 6. One cell's values scatter about the glass's.", "atoms_in_the_cell": {"Ge": 4, "O": 66, "Si": 29}, "structure": {"method": "A learned potential's quench, last relaxed in r²SCAN+rVV10 by our DFT code.", "cubic_cell_side_angstrom": 11.657, "positions_angstrom": {"Ge": [[10.85, 10.58, 10.32], [3.5, 6.55, 0.29], [8.91, 9.3, 3.49], [1.15, 5.76, 9.85]], "O": [[5.33, 1.22, 8.08], [0.29, 4.61, 1.87], [9.97, 11.4, 9.06], [5.77, 8.17, 8.72], [6.64, 5.47, 2.53], [4.47, 3.89, 11.45], [0.29, 0.05, 4.1], [10.32, 2.57, 11.2], [8.76, 4.48, 10.23], [10.23, 2.06, 4.21], [9.63, 1.13, 6.84], [3.96, 2.89, 4.29], [9.48, 5.84, 2.41], [2.79, 10.83, 3.76], [10.8, 1.1, 1.8], [7.58, 6.35, 4.44], [4.49, 6.95, 10.57], [0.15, 6.93, 3.02], [10.45, 10.35, 6.67], [11.34, 4.87, 10.15], [5.37, 7.72, 3.58], [0.74, 9.19, 4.15], [0.93, 2.39, 3.18], [10.69, 9.04, 10.81], [3.24, 8.04, 1.14], [5.05, 5.31, 4.71], [6.18, 9.94, 4.73], [0.39, 0.61, 7.63], [1.03, 2.44, 0.55], [2.11, 9.25, 10.78], [6.83, 4.77, 0.26], [3.34, 4.3, 6.43], [2.85, 3.54, 2.03], [2.87, 10.7, 1.12], [5.16, 10.12, 7.05], [9.47, 3.66, 6.19], [1.0, 10.02, 8.6], [5.42, 3.24, 2.1], [8.99, 10.84, 4.39], [4.84, 10.63, 9.52], [9.18, 8.51, 5.09], [4.28, 1.44, 10.36], [6.44, 0.61, 5.93], [10.89, 4.69, 4.25], [7.82, 10.2, 6.76], [2.9, 0.24, 8.29], [10.24, 9.01, 2.46], [4.34, 6.03, 8.12], [4.47, 5.73, 1.46], [4.04, 3.53, 8.87], [10.1, 3.0, 8.62], [1.06, 7.39, 9.2], [8.44, 3.89, 3.78], [1.81, 10.69, 6.11], [1.89, 4.93, 8.52], [7.43, 9.05, 2.62], [3.25, 8.81, 8.43], [5.01, 10.2, 2.47], [5.68, 3.16, 6.2], [7.62, 2.42, 7.64], [0.02, 0.24, 11.12], [6.61, 5.76, 9.46], [3.98, 1.06, 2.38], [2.02, 5.8, 11.37], [0.9, 9.04, 1.51], [6.41, 3.14, 9.95]], "Si": [[11.04, 5.53, 2.87], [0.1, 8.54, 2.8], [4.77, 9.41, 8.45], [3.4, 4.71, 7.99], [11.36, 1.34, 3.32], [7.17, 4.52, 10.36], [6.02, 6.28, 3.87], [1.61, 11.22, 7.62], [6.27, 1.86, 6.95], [1.4, 10.62, 4.54], [3.68, 11.14, 2.45], [6.39, 10.66, 6.14], [4.8, 2.98, 10.17], [1.86, 8.78, 9.27], [10.53, 0.04, 7.57], [4.52, 3.93, 5.39], [5.32, 6.69, 9.22], [11.33, 1.57, 0.32], [9.79, 3.54, 4.62], [1.28, 3.31, 1.89], [4.04, 2.64, 2.69], [9.19, 2.59, 7.36], [8.15, 5.38, 3.23], [5.96, 9.23, 3.33], [4.32, 0.45, 9.08], [10.18, 3.74, 10.06], [5.44, 4.49, 1.04], [2.27, 9.26, 0.72], [9.13, 9.99, 5.82]]}}, "density": {"method": "The volume that VASP's r²SCAN+rVV10 gave after the learned potential's quench.", "known_error": "It was 4% from the measured density (root mean square) in 45 oxide glasses and dense films.", "g_per_cm3": 2.27}, "thermal_conductivity": {"method": "Calculated by the harmonic theory of Allen and Feldman, in r²SCAN+rVV10 without spin, by our plane-wave PAW DFT code. That relaxed the cell's atoms again at its volume, to 0.003 eV/Å, and found its force constants by perturbation theory, at 500 eV and Γ. They were interpolated to 4×4×4 wavevectors, with the long-ranged forces of the Born charges. A mode's diffusivity sums its couplings to the others by the heat flux, and we gave that sum's delta function a Gaussian's standard deviation of 1.5 meV, which is four spacings of the lower half of the modes. The modes have Bose–Einstein statistics, and the structure is frozen at every temperature. Anharmonicity, the long free paths of sound waves, any electrons' heat and a film's interfaces are left out.", "known_error": "It usually reads low, and it failed its check on films. For about 55 bulk oxide glasses at room temperature, it gave a median 0.8 of the measured value, and 0.65 to 1.1 for eight in ten. About a quarter of those were measured as diffusivities, which we multiplied by our own heat capacities. For 19 oxide and nitride films the median was 0.8 too, but that range was 0.5 to 1.6, and it predicted the changes between one laboratory's films no better than assuming none. In–Zn and In–Ga–Zn oxides read 0.45 to 0.75, and no oxide of Hf or Zr could be checked. Other temperatures are nearly unchecked, and the cold values can be much lower still, as Si₃N₄'s was at 100 K.", "at_300_k_w_per_m_k": 0.767, "along_x_y_and_z_at_300_k_w_per_m_k": [0.754, 0.843, 0.705], "by_temperature_w_per_m_k": {"100 K": 0.408, "150 K": 0.549, "200 K": 0.646, "250 K": 0.715, "300 K": 0.767, "400 K": 0.838, "500 K": 0.883, "600 K": 0.913}}, "dielectric_response": {"method": "Perturbation theory in r²SCAN+rVV10 by our DFT code, on a shifted 2×2×2 mesh, with the ions' part from the harmonic modes at Γ. One soft mode can dominate that part in a cell.", "known_error": "These weren't themselves checked against measurements. In 356 oxide cells both constants were a median 2% above those of a method in VASP, whose static constant erred by about 25% against measured oxides. That one was 1.6 to 1.8 times too high for five of nine films with much La or Zr, and only 0.4 to 0.6 of the four highest measured constants, those of Nb₂O₅, SrTa₂O₆, LaLuO₃ and a bismuth borate.", "electronic_dielectric_constant": 2.12, "static_dielectric_constant": 4.06, "mean_born_charges_e": {"Ge": 2.95, "O": -1.58, "Si": 3.19}}, "run_times": ["r²SCAN+rVV10 relaxation, perturbation theory with a field and Allen–Feldman sums in our DFT code (99 atoms): 537 s on 16 vCPUs (AMD EPYC)."]}